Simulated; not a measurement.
{"formula": "Bi2Mo3O12", "space_group": "P2_1/c", "property": "the gap and the moments in HISS, a hybrid with two range separations", "method": {"name": "a middle-range hybrid, starting from the crystal as relaxed in r²SCAN", "program": "dft", "run_in": "HISS", "in_general": "HISS has exact exchange only at middle range (Lucero et al., 2012). Spin–orbit coupling and zero-point motion are left out. Allowing for those, in our tests it usually beat HSE06 in main-group semiconductors above 1.5 eV (tetrahedral ones mostly within 0.3), copper and silver halides, and wide-gap ionic crystals, though there it stays too narrow. Narrower gaps were too wide, and transition-metal oxides' by up to 3 eV. The DFT code gives the levels and the moments, and our own scripts find the band edges among them.", "caveats": ["Spin–orbit coupling, which is left out, may narrow this gap. In our tests on 266 insulators with bismuth, pooled over methods from PBE and r²SCAN to hybrids and G₀W₀, it took 0.45 eV off the gap in the median, and up to 1.7.", "The authors of HISS fitted its three parameters partly to the band gaps of a small set of solids, and this crystal may have been among them."]}, "notes": ["The DFT code calculated the crystal as relaxed in r²SCAN, with no atom moved, in HISS, which has exact exchange only at middle range, on PBE: at most 36%, where two electrons are 0.8 Å apart, and none where they meet or are far apart."], "structure": {"cell": {"a": 7.709, "b": 11.463, "c": 11.951, "beta": 114.61}, "sites": [["Bi", "4e", 0.09, 0.1294, 0.4181], ["Bi", "4e", 0.2634, 0.6329, 0.7562], ["Mo", "4e", 0.0435, 0.6139, 0.4191], ["Mo", "4e", 0.2601, 0.1321, 0.8006], ["Mo", "4e", 0.4241, 0.6501, 0.1073], ["O", "4e", 0.0444, 0.2087, 0.8007], ["O", "4e", 0.0606, 0.0542, 0.2394], ["O", "4e", 0.1276, 0.2108, 0.0783], ["O", "4e", 0.1345, 0.5493, 0.5777], ["O", "4e", 0.1564, 0.0584, 0.6603], ["O", "4e", 0.2219, 0.6962, 0.1489], ["O", "4e", 0.2319, 0.7043, 0.4328], ["O", "4e", 0.2962, 0.5606, 0.9791], ["O", "4e", 0.3035, 0.0289, 0.9111], ["O", "4e", 0.3754, 0.2069, 0.4284], ["O", "4e", 0.4568, 0.0503, 0.2799], ["O", "4e", 0.4881, 0.185, 0.7973]], "relaxed_in": "r²SCAN", "starting_structure": "a calculated one from the Materials Project"}, "values": {"band_gap_by_HISS_in_eV": 4.18, "excess_of_the_least_direct_gap_over_the_band_gap_by_HISS_in_eV": 0.03}, "notes_on_the_results": {"notes": ["Band gap (HISS): 4.18 eV, indirect, from a point near k = (0.17, 0, 0.33) to a point near k = (0.03, 0, 0.11). At their nearest, the two edges' k-points lie 0.21 Å⁻¹ apart. The least direct gap is 4.21 eV, at a point near k = (0.12, 0.06, 0.3). Spin–orbit coupling, which is left out, may narrow this gap. In our tests on 266 insulators with bismuth, pooled over methods from PBE and r²SCAN to hybrids and G₀W₀, it took 0.45 eV off the gap in the median, and up to 1.7. r²SCAN's own gap is 2.90 eV, and its least direct gap is 2.94 eV. Here k is in the reciprocal axes of the conventional cell."]}, "run_times": {"this_calculation": ["HISS single point with band energies (68 atoms, 6 k-points, bands at 9 k-points): 15 min on 32 vCPUs (Intel Xeon)."]}}